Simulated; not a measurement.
{"formula": "Nb4FeGe3", "space_group": "I4/mcm", "property": "orbital make-up of the electronic states", "method": {"name": "r²SCAN, with Löwdin's projections of the states", "program": "our DFT code", "known_error": "In our tests on 61 crystals, our DFT code and VASP agreed within 0.05 eV on a centre and 1 point on a share nine times in ten, but another choice of orbitals often changes a share by 10 to 60% of itself, and typically moves a centre by 0.1 eV, or by 0.3 for an early metal's d and 0.7 for a metal's p."}, "notes": ["Our DFT code projects the states on free atoms' orbitals, made orthogonal by Löwdin's method, and our own script averages over energy, so counts and shares are approximate.", "A shell's centre is the mean energy of the middle 80% of its filled states, over all its element's atoms, and its marks are the means around their 10% and 90% points. Its count includes its share of the bonds, so a formally empty shell has one too.", "Energies are from the Fermi level, and states are counted down to −12 eV, or −17 for Nb 4d, Ge 4s and Ge 4p. A shell may have gaps between its marks, so its centre is a mean and needn't be a level. Weight in a distant band can pull a mark far out, and the centre too.", "Densities of states are of both spins, and are converged to about 5%, except beside narrow peaks and in dips. Those at the Fermi level are averaged over about 0.1 eV, so beside a steep edge they take in its tail.", "The rest of the states lies in shells that aren't named, such as most elements' outer s, or in no orbital, as between the atoms. Most metals' empty p shells aren't projected on, so their neighbours' counts and shares take in part of that weight.", "The remaining notes are on the crystal's structure and ground state.", "r²SCAN puts the magnetic metals Cr, Fe and Co too low in energy beside many of their compounds, so one that has been made can seem unstable, most of all where that element is among its competing phases.", "r²SCAN can give a metal moments that are too large, or that the real one lacks, and can choose the wrong order."], "caution": "The crystal's structure or ground state is in some doubt; see the notes after the results.", "structure": {"cell": {"a": 10.1, "c": 4.979}, "sites": [["Nb", "16k", 0.0819, 0.2204, 0], ["Fe", "4b", 0, 0.5, 0.25], ["Ge", "4a", 0, 0, 0.25], ["Ge", "8h", 0.1554, 0.6554, 0]], "relaxed_in": "r²SCAN", "starting_structure": "a calculated one from the Alexandria database"}, "values": {"filled_shells": {"Nb 4d": {"electrons_per_atom": 4.4, "centre_eV": -2.47, "lower_mark_eV": -6.1, "upper_mark_eV": -0.6}, "Fe 3d": {"electrons_per_atom": 6.7, "centre_eV": -3.0, "lower_mark_eV": -4.6, "upper_mark_eV": -0.9}, "Ge 4s": {"electrons_per_atom": 1.2, "centre_eV": -9.72, "lower_mark_eV": -11.6, "upper_mark_eV": -5.8}, "Ge 4p": {"electrons_per_atom": 2.9, "centre_eV": -3.88, "lower_mark_eV": -6.4, "upper_mark_eV": -1.8}}, "states_at_the_fermi_level_per_eV_per_atom": 0.45, "mean_states_per_eV_per_atom_in_ranges_from_the_fermi_level": {"−1.5 to 0 eV": 0.65, "−0.3 to 0 eV": 0.41, "0 to 0.3 eV": 0.53, "0 to 1.5 eV": 0.62}, "shares_at_the_fermi_level_percent": {"Nb 4d": 66, "Fe 3d": 20, "Ge 4p": 9, "Ge 4s": 1, "the rest": 5}, "states_at_the_fermi_level_per_eV_per_atom_of_its_element": {"Nb 4d": 0.59, "Fe 3d": 0.71, "Ge 4s": 0.007, "Ge 4p": 0.1}}, "ground_state": {"method": "r²SCAN", "program": "our DFT code", "energy_above_hull_meV_per_atom": 17, "magnetic_order": "ferromagnetic", "kind_of_order_is_decided_in_this_method": false}, "notes_on_the_results": {"notes": ["Within 1.5 eV of the Fermi level the density of states, per eV and atom and averaged over about 0.1 eV, is highest (0.81) at −1.05 eV. Within 1.5 eV of the Fermi level it is lowest (0.38) at −0.15 eV.", "The remaining notes are on the crystal's structure and ground state.", "The magnetic order is undecided, since the lowest states are too close to rank with confidence."]}, "run_times": {"this_property": ["Our DFT code, r²SCAN single point with density of states, 2 runs (16 atoms, 15×15×15 k-mesh for the density of states, spin-polarised): 1.8 min (8×8×8 k-mesh) and 4.2 min (12×12×12 k-mesh) on 16 vCPUs (AMD EPYC)."]}}